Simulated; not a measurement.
{"step": "CH3NCH2* → CH3NCH* + H*", "face": "C54-TiSi₂(131)", "about": "Part of a network of reactions for the thermal atomic layer deposition of TiSi2 on itself. The slab was cut from the crystal at rev-vdW-DF2's lattice (a = 4.805, b = 8.267, c = 8.541 Å), and is 7.5 Å thick, with its lowest 50% of atoms held and Si and Ti outermost. In rev-vdW-DF2 its surface energy is 10% above that of the lowest face that was tried, (111), at chemical potentials midway between those of the film's equilibria with its two neighbouring solids. In rev-vdW-DF2's tests of this slab with Cl, CO and an adatom, a finer k-mesh than the energies' moved an energy of adsorption by up to 0.01 eV (0.8%), a wider cell (where the site was the same) by 0.008 eV (0.5%), and more held layers by 0.01 eV (0.7%), where the percentages are of those energies' mean size. By rev-vdW-DF2's static energies this ending would take up more Si even at the film's Si-poor limit, so a lone fragment here binds to a face that would probably be partly covered. The film is taken to be this form of the crystal, though it may grow in another, or be amorphous.", "method": "Plane-wave PAW DFT in our DFT code. rev-vdW-DF2 made the structures and vibrations, from starts that learned potentials proposed, and r²SCAN+rVV10, optB88-vdW and RPBE are single points on those structures. optB88-vdW is close kin to rev-vdW-DF2, so their agreement shows little, and RPBE has no dispersion, so it binds large fragments too weakly. A star marks what is adsorbed. Each fragment is alone in its cell on a clean face, where a film that grows is crowded and rough. Energies are electronic, with no zero-point energy unless they say so. The slab is Ti24Si48, with its lowest 36 atoms held, in a cell of 1.11 nm² by 25 Å, with a dipole correction. Its k-mesh is 2×2 shifted for structures and 3×3 shifted for energies, which are extrapolated from a Gaussian smearing of 0.2 eV. Each energy had a search for lower electronic states. rev-vdW-DF2's also tested for a magnet, and the other methods have spin only where it found one. Wavenumbers are with the slab held still, so by the reduced mass the stretch of a bond to one of its atoms is too low, by up to about half where that atom is much the lighter. Reactants and products are each at their lowest found, and apart, from runs that aren't among those timed here. Free molecules and solids were relaxed in rev-vdW-DF2 too, in cells and meshes of their own, and each method has one cutoff for them and the slab. Atoms count as bonded within 1.22 times the sum of their covalent radii plus 0.1 Å, and hollows of different stacking aren't told apart.", "search": "The learned potential PET-MAD began 18 scans and 40 guesses with the bonds half made, and refined the lowest, which it also tried at 24 other places. Another learned potential climbed from 32 copies of the lowest tops. DFT tried 4 of the lowest paths, and a lower one may exist. Moves between sites and conformers are taken to be faster than the step. One calculator jumped between all these structures, which is the likely cause of any warning on its trajectory's energy.", "known_errors": ["Against 15 barriers of small molecules on Ru, Rh, Ir and NiAl, derived from measurements (three are those of functionals that match molecular beams, one of them RPBE), the mean absolute error was 0.41 eV (46% of the mean size) in rev-vdW-DF2, 0.50 (55%) in r²SCAN+rVV10, 0.35 (39%) in optB88-vdW and 0.16 (18%) in RPBE. On average rev-vdW-DF2 put the 7 from the gas 0.56 eV (77%) too low, the 5 splittings on the surface 0.29 eV (31%) too low and the 3 recombinations 0.28 eV (22%) too high. In rev-vdW-DF2, 29 differences between them of over 0.2 eV (0.87 on average) were 58% off, and 86% had the right sign. So rev-vdW-DF2 missed our pass mark (0.2 eV and 25%, with differences under 50% off and 85% right in sign). RPBE met it. Trends between faces are barely tested. No measured case had a halogen, a precursor or a large ligand, or was on Mo or a silicide.", "A random 162 steps were searched again on PET-MAD alone, about three times as hard and from another seed. In rev-vdW-DF2 its top was over 0.1 eV lower (about 14% of a typical barrier) in 24, and that much higher in 11. Only 10 of the lower ones were converged saddles that lead to the products, and those were at most 0.5 eV lower.", "As a test of the program alone, VASP made r²SCAN+rVV10 single points on the same structures for 1099 steps of smaller fragments without spin. Its barriers differed from our DFT code's by a mean 0.004 eV (0.6% of their mean size), and by at most 0.03."], "outcome": "The top is a saddle that was converged on DFT's forces, with a negative curvature along its mode. DFT relaxations from its two sides gave the structures before and after it. Those could stop at 0.05 eV/Å, so either may be a shelf and no true minimum.", "top_above_the_reactants_eV": {"rev-vdW-DF2": 0.6, "r²SCAN+rVV10": 0.67, "optB88-vdW": 0.66, "RPBE": 0.7, "range": "0.10 eV, 15% of their mean size (0.07 eV without RPBE)"}, "top_above_the_free_molecule_eV": {"rev-vdW-DF2": -1.62, "r²SCAN+rVV10": -1.72, "optB88-vdW": -1.56, "RPBE": -0.54, "range": "1.18 eV, 87% of their mean size (0.16 eV without RPBE)", "signs": "agree"}, "reaction_energy_eV": {"rev-vdW-DF2": 0.11, "r²SCAN+rVV10": 0.14, "optB88-vdW": 0.14, "RPBE": 0.22, "range": "0.11 eV, 72% of their mean size (0.03 eV without RPBE)", "signs": "agree"}, "rates": {"about": "By transition-state theory, at kT/h over the highest in free energy of the top and the two sides, with no tunnelling, diffusion or count of equivalent paths. Where two fragments meet, a constant is per site, and is to be multiplied by both coverages. The adsorbate's atoms vibrate harmonically on a rigid slab, with imaginary modes and those under 50 cm⁻¹ raised to that, which understates the entropy of what is loosely bound.", "°C": [200, 300, 400], "forward": {"rev-vdW-DF2_zero_point_change_to_the_top_eV": -0.17, "rev-vdW-DF2_prefactor_over_the_top_at_300_°C_per_s": "1.7e+13", "log10_rate_constant_per_s": {"rev-vdW-DF2": [8.6, 9.5, 10.1], "r²SCAN+rVV10": [7.8, 8.9, 9.6], "optB88-vdW": [8.0, 9.0, 9.7], "RPBE": [7.5, 8.5, 9.3], "range": [1.1, 1.0, 0.8], "range_without_RPBE": [0.8, 0.6, 0.5]}}, "backward": {"rev-vdW-DF2_zero_point_change_to_the_top_eV": -0.04, "rev-vdW-DF2_prefactor_over_the_top_at_300_°C_per_s": "1.5e+13", "log10_rate_constant_per_s": {"rev-vdW-DF2": [8.3, 9.2, 9.9], "r²SCAN+rVV10": [7.9, 8.9, 9.6], "optB88-vdW": [8.0, 9.0, 9.6], "RPBE": [8.3, 9.2, 9.9], "range": [0.4, 0.3, 0.3], "range_without_RPBE": [0.4, 0.3, 0.3]}}, "from_the_gas": {"about": "Of an ideal gas that is trapped at every collision, and then either leaves or takes this step, on 15 sites a nm².", "collisions_per_site_and_s_at_10_Pa": [12000.0, 11000.0, 10000.0], "log10_chance_per_collision": {"rev-vdW-DF2": [0.0, 0.0, 0.0], "r²SCAN+rVV10": [0.0, 0.0, 0.0], "optB88-vdW": [0.0, 0.0, 0.0], "RPBE": [0.0, -0.1, -0.4], "range": [0.0, 0.1, 0.4], "range_without_RPBE": [0.0, 0.0, 0.0]}}}, "in_rev-vdW-DF2": {"apart": {"CH3NCH2*": "C to 1 Si; N to 1 Si and 1 Ti", "CH3NCH*": "C to 1 Si and 1 Ti; N to 1 Si and 1 Ti", "H*": "H to 2 Ti"}, "along_the_path": {"before": {"eV_against_the_top_on_the_structures_mesh": -0.48, "parting_C1–H3_Å": 1.11, "bonded": "C to 1 Si and 1 Ti; N to 2 Ti"}, "top": {"eV_against_the_top_on_the_structures_mesh": 0.0, "parting_C1–H3_Å": 1.68, "bonded": "C to 1 Si and 1 Ti; H to 1 Ti; N to 2 Ti"}, "after": {"eV_against_the_top_on_the_structures_mesh": -0.34, "parting_C1–H3_Å": 2.63, "bonded": "C to 1 Si and 1 Ti; H to 1 Si and 1 Ti; N to 2 Ti"}}, "at_the_top": {"bonds_to_the_slab_Å": {"C1–Si(s)": [1.9], "C1–Ti(s)": [2.24], "H3–Ti(s)": [1.79], "N4–Ti(s)": [2.07, 2.38]}, "own_bonds_Å": {"C1–H2": 1.1, "C1–N4": 1.39, "N4–C5": 1.47, "C5–H6": 1.1, "C5–H7": 1.1, "C5–H8": 1.1}, "bader_charge_e": -1.4, "bader_charges_e": {"C1": -0.39, "H2": 0.05, "H3": -0.24, "N4": -1.17, "C5": 0.3, "H6": 0.02, "H7": 0.01, "H8": 0.02}, "work_function_eV": {"clean": 4.38, "with_it": 3.94}, "d_band_centre_of_the_bonded_atoms_when_clean_eV": 1.09, "largest_move_of_a_slab_atom_Å": 0.2, "wavenumbers_cm-1": "882i 117 164 169 238 305 379 434 628 696 930 933 1068 1080 1199 1215 1386 1428 1433 1548 2909 2971 2976 2999", "structure_Å": "C1 0.00 0.00 1.35; H2 0.47 -0.34 2.28; H3 -0.15 -1.63 0.96; N4 -1.28 0.55 1.39; C5 -2.09 0.22 2.57; H6 -2.07 -0.86 2.78; H7 -3.13 0.53 2.40; H8 -1.70 0.76 3.45; Ti(s) -0.94 -0.90 -0.47; Si(s) 0.92 0.89 -0.06; Ti(s) -1.84 1.93 -0.04"}}, "notes": ["No barrier was sought between the gas and its adsorbed state."], "run_times": ["a search for a fragment's poses with the learned potential PET-MAD (80 atoms): 883 s on 16 vCPUs (Intel Xeon).", "a search for a step's saddles with the learned potential PET-MAD (80 atoms): 645 s on 16 vCPUs (Intel Xeon).", "rev-vdW-DF2 search for a saddle and its ends in our DFT code, with the learned potential PET-MAD choosing the steps, 2 runs (80 atoms): 281 to 689 s each on 16 vCPUs (AMD EPYC, Intel Xeon).", "rev-vdW-DF2 relaxation of a slab in our DFT code (72 atoms): 31 s on 16 vCPUs (AMD EPYC).", "rev-vdW-DF2 single point on a slab in our DFT code, with a search for lower electronic states, 3 runs (72 to 80 atoms): 14 to 458 s each on 16 vCPUs (AMD EPYC, Intel Xeon).", "r²SCAN+rVV10 single point on a slab in our DFT code, with a search for lower electronic states, 2 runs (72 to 80 atoms): 93 to 104 s each on 16 vCPUs (AMD EPYC).", "optB88-vdW single point on a slab in our DFT code, with a search for lower electronic states, 2 runs (72 to 80 atoms): 31 to 47 s each on 16 vCPUs (AMD EPYC, Intel Xeon).", "RPBE single point on a slab in our DFT code, with a search for lower electronic states, 2 runs (72 to 80 atoms): 31 to 40 s each on 16 vCPUs (AMD EPYC, Intel Xeon).", "searches for saddles and their ends with a learned potential, and not DFT (80 atoms): 25 s on one shared H100.", "rev-vdW-DF2 force constants of an adsorbate by finite differences in our DFT code, 2 runs (80 atoms): 297 to 589 s each on 16 vCPUs (AMD EPYC)."]}